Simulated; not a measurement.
{"formula": "BaIn2O4", "space_group": "Pnma", "property": "Seebeck coefficient against doping and temperature", "of": {"carriers": "electrons"}, "method": {"name": "Boltzmann equation at a constant relaxation time, on HSE06's bands with spin–orbit coupling, as our own script fitted them to its levels and r²SCAN's", "program": "The DFT code and BoltzTraP2 26.3.1", "known_error": "In our only tests with gaps over 1 eV in r²SCAN, on three oxides and TiCoSb, whose gaps reach 2.2 eV, it fell short of all 14 measured coefficients, typically by a third."}, "notes": ["BoltzTraP2 interpolated the bands from 129 k-points that symmetry leaves distinct, and misses further points near the edges by about 3 meV.", "Each mass is that of one parabolic band with as many electrons and the same conductivity or Seebeck coefficient.", "The values without an axis are for grains of all orientations side by side.", "While one sign of carrier conducts, the coefficient depends on how the relaxation time changes with energy, and not on its length. The second set of values has scattering in proportion to the density of states, which in doped crystals missed measurements by more, nearly always falling short, and sometimes had the wrong sign.", "The highest power factor is sought among the dopings of 10¹⁷ to 10²¹ per cm³ that give the coefficient the carriers' own sign, and leave the Fermi level within 0.5 eV of the gap.", "Doping only moves the Fermi level in the static crystal's bands, which is crude at 10²¹ per cm³. Phonon drag and polarons are left out, and whether the crystal can be so doped or so heated isn't calculated.", "The remaining notes are on the crystal's structure and ground state.", "The gap in r²SCAN is typically 20 to 30% too narrow, by our tests."], "caution": "Some of these results are doubtful; see the notes after them.", "values": {"net_doping_per_cm3": [1e+18, 1e+19, 1e+20, 1e+21], "seebeck_coefficient_microvolt_per_K": {"300 K": [-329, -148, -42, null], "600 K": [-419, -228, -81, null], "900 K": [-474, -280, -113, null]}, "seebeck_coefficient_with_scattering_by_density_of_states_microvolt_per_K": {"300 K": [-281, -110, -26, null], "600 K": [-369, -182, -53, null], "900 K": [-423, -230, -78, null]}, "seebeck_coefficient_by_axis_microvolt_per_K": {"a": {"300 K": [-329, -147, -43, null], "600 K": [-420, -229, -82, null], "900 K": [-476, -281, -115, null]}, "b": {"300 K": [-329, -148, -40, null], "600 K": [-419, -227, -78, null], "900 K": [-473, -278, -112, null]}, "c": {"300 K": [-329, -148, -43, null], "600 K": [-419, -227, -83, null], "900 K": [-474, -280, -114, null]}}, "conductivity_over_relaxation_time_1e18_per_ohm_m_s": {"300 K": [0.1, 0.99, 9.0, null], "600 K": [0.097, 0.96, 9.0, null], "900 K": [0.094, 0.93, 8.9, null]}, "conductivity_over_relaxation_time_by_axis_1e18_per_ohm_m_s": {"a": {"300 K": [0.1, 0.98, 9.1, null], "600 K": [0.097, 0.96, 9.1, null], "900 K": [0.094, 0.94, 9.1, null]}, "b": {"300 K": [0.11, 1.1, 10, null], "600 K": [0.11, 1.1, 10, null], "900 K": [0.11, 1.1, 9.9, null]}, "c": {"300 K": [0.087, 0.87, 7.7, null], "600 K": [0.085, 0.84, 7.8, null], "900 K": [0.082, 0.81, 7.8, null]}}, "fermi_level_above_the_conduction_band_bottom_eV": {"300 K": [-0.03, 0.05, 0.26, null], "600 K": [-0.12, 0.01, 0.26, null], "900 K": [-0.23, -0.04, 0.24, null]}, "conductivity_mass_in_electron_masses": {"300 K": [0.28, 0.29, 0.31, null], "600 K": [0.29, 0.29, 0.31, null], "900 K": [0.3, 0.3, 0.32, null]}, "seebeck_mass_in_electron_masses": {"300 K": [0.28, 0.28, 0.3, null], "600 K": [0.28, 0.28, 0.3, null], "900 K": [0.29, 0.29, 0.3, null]}, "highest_power_factor_over_relaxation_time_1e10_W_per_m_K2_s": {"300 K": 2.2, "600 K": 6.2, "900 K": 12}, "doping_at_that_power_factor_per_cm3": {"300 K": 1e+19, "600 K": 4e+19, "900 K": 8e+19}, "seebeck_coefficient_at_that_power_factor_microvolt_per_K": {"300 K": -130, "600 K": -127, "900 K": -127}, "gap_of_these_bands_eV": 3.35}, "structure": {"cell": {"a": 10.158, "b": 3.328, "c": 11.761}, "sites": [["Ba", "4c", 0.2451, 0.25, 0.1514], ["In", "4c", 0.0701, 0.25, 0.3906], ["In", "4c", 0.0793, 0.25, 0.8937], ["O", "4c", 0.0716, 0.25, 0.5744], ["O", "4c", 0.2934, 0.25, 0.8471], ["O", "4c", 0.3857, 0.25, 0.5153], ["O", "4c", 0.4786, 0.25, 0.2825]], "relaxed_in": "r²SCAN", "starting_structure": "a calculated one from the Alexandria database"}, "ground_state": {"method": "r²SCAN", "program": "dft", "energy_above_hull_meV_per_atom": 0, "magnetic_order": "none"}, "notes_on_the_results": {"notes": ["The bands are r²SCAN's, corrected by a fit to HSE06's own levels at 38 k-points. Near the edges the fit misses a point that is left out of it by about 7 meV, on average.", "The bands have a gap of 3.35 eV, against a gap of 2.50 eV in r²SCAN with spin–orbit coupling.", "Within 0.3 eV of their bottom, the conduction bands have minima at Γ (one valley). Near the valence band's top the fit misses one of HSE06's own levels by 27 meV.", "A null Seebeck coefficient at one doping is where the Fermi level would lie over 0.5 eV beyond the gap, which wasn't calculated."]}, "run_times": {"this_property": ["r²SCAN+SOC single point with band energies, 7 runs (28 atoms, 24 k-points): from 16 s (bands at 8 k-points) to 56 s (bands at 28 k-points) on 16 vCPUs, summing to 4.8 min.", "Gaussian-process model of a hybrid's correction to the bands, 3 runs: 1 to 3 s each on 4 vCPUs (Intel Xeon), summing to 6 s.", "HSE06+SOC single point with band energies, 5 runs (28 atoms, 12 k-points, bands at 6 k-points, light settings): 95 s to 3.1 min each on 32 vCPUs, summing to 12 min.", "BoltzTraP2, band interpolation and Boltzmann transport (28 atoms, 26 bands, 129 irreducible k-points): 6 s on 4 vCPUs (Intel Xeon).", "BoltzTraP2, band interpolation and search for valleys (28 atoms, 26 bands, 129 irreducible k-points): 3 s on 4 vCPUs (Intel Xeon).", "Together these used 7.5 vCPU-hours."]}}